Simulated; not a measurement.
{"formula": "BaSr3F8", "space_group": "Pm-3m", "property": "effective masses", "method": {"name": "r²SCAN without spin–orbit coupling or phonons, as the bare bands' conductivity masses, averaged over each edge's carriers at 300 K", "program": "The DFT code and BoltzTraP2 26.3.1", "known_error": "We have no test on bands as narrow as its holes', whose masses depend strongly on the functional, and whose real carriers often hop as small polarons, while in our tests the electrons' masses of 12 semiconductors were 8% off HSE06's."}, "notes": ["The distance to the next band is the least at one k-point, among the states within 0.1 eV of the edge.", "The remaining notes are on the crystal's structure and ground state.", "The gap of a halide in r²SCAN is typically 25 to 35% too narrow, by our tests."], "values": {"electron_mass_mₑ": 0.55, "electron_density_of_states_mass_mₑ": 0.54, "effective_density_of_conduction_states_at_300_K_per_cm3": 1e+19, "conduction_bottom_at": "Γ", "distance_to_the_next_conduction_band_eV": 0.59, "hole_mass_mₑ": 3.1, "hole_density_of_states_mass_mₑ": 6.4, "effective_density_of_valence_states_at_300_K_per_cm3": 4.1e+20, "valence_top_at": "M", "distance_to_the_next_valence_band_eV": 0.17}, "structure": {"cell": {"a": 5.894}, "sites": [["Ba", "1a", 0, 0, 0], ["Sr", "3c", 0, 0.5, 0.5], ["F", "8g", 0.2574, 0.2574, 0.2574]], "relaxed_in": "r²SCAN", "starting_structure": "a calculated one from the Alexandria database"}, "ground_state": {"method": "r²SCAN", "program": "dft", "energy_above_hull_meV_per_atom": 14, "magnetic_order": "none"}, "run_times": {"this_property": ["r²SCAN single point with band energies (12 atoms, 54 k-points, bands at 19 k-points): 16 s on 4 vCPUs (AMD EPYC).", "r²SCAN single point with band energies, 4 runs (12 atoms, 54 k-points): from 8 s (bands at 137 k-points) to 19 s (bands at 320 k-points) on 16 vCPUs, summing to 50 s.", "BoltzTraP2, band interpolation and Boltzmann transport (12 atoms, 11 bands, 222 irreducible k-points): 5 s on 4 vCPUs (Intel Xeon).", "Together these used 15 vCPU-minutes."]}}